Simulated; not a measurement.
{"formula": "K3YF6", "space_group": "P2_1/c", "property": "the optical frequencies, with the atoms that move in each", "method": {"name": "lattice dynamics at Γ, starting from the crystal as relaxed in revPBE", "program": "our DFT code", "run_in": "revPBE", "as_run": ["Our DFT code calculated the vibrations at Γ by perturbation theory in revPBE, for the relaxed crystal."], "in_general": "The harmonic frequencies at the zone centre of the primitive cell are calculated in the ground state's own method and magnetic order, for a metal or an insulator. They leave out the longitudinal shift, anharmonicity and the rest of the zone, so they can't show that a crystal is stable. Against 15 or more crystals' measurements, r²SCAN's and HSE06's highest frequency was typically 2 or 3% off, more if soft. Our DFT code gives the force constants, or VASP the forces on displaced atoms, from which our own scripts take them. The scripts impose the crystal's symmetry and the acoustic sum rule, and find the modes."}, "notes": ["Our DFT code calculated the vibrations at Γ by perturbation theory in revPBE, for the relaxed crystal."], "values": {"lowest_optical_vibration_at_Γ_in_cm⁻¹": 32, "highest_vibration_at_Γ_without_the_longitudinal_shift_in_cm⁻¹": 428}, "structure": {"cell": {"a": 6.54, "b": 6.761, "c": 11.419, "beta": 124.47}, "sites": [["K", "2a", 0, 0, 0], ["K", "4e", 0.2289, 0.0454, 0.7424], ["Y", "2d", 0.5, 0, 0.5], ["F", "4e", 0.1785, 0.1749, 0.454], ["F", "4e", 0.2601, 0.7346, 0.4266], ["F", "4e", 0.3926, 0.0617, 0.2819]], "relaxed_in": "revPBE", "starting_structure": "a calculated one from the Materials Project"}, "notes_on_the_results": {"notes": ["Optical vibrations at Γ in cm⁻¹, each with the element that has the largest share of its kinetic energy: 32 (57% F), 36 (64% F), 41 (52% F), 53 (83% F), 53 (77% F), 67 (73% K), 73 (59% K), 76 (50% K), 82 (56% K), 82 (75% K), 84 (74% F), 87 (93% K), 88 (86% F), 91 (46% F), 94 (91% K), 95 (76% K), 99 (69% F), 108 (87% K), 108 (72% F), 111 (72% K), 119 (66% F), 119 (86% K), 122 (76% K), 124 (88% K), 129 (52% K), 130 (62% F), 131 (68% F), 136 (52% K), 139 (54% K), 140 (49% F), 147 (58% F), 147 (53% F), 162 (75% F), 178 (97% F), 182 (67% F), 186 (65% F), 198 (92% F), 198 (99% F), 198 (59% F), 204 (99% F), 207 (97% F), 210 (62% F), 211 (69% F), 219 (83% F), 223 (99% F), 322 (100% F), 330 (100% F), 331 (100% F), 332 (73% F), 336 (72% F), 339 (72% F), 352 (70% F), 355 (71% F), 356 (99% F), 372 (67% F), 426 (100% F), 428 (100% F). In a polar crystal these are the transverse frequencies.", "Each element's frequency in cm⁻¹, if one of its atoms moved in every primitive cell, all in step, with the other atoms held, as a root mean square over sites and directions: K 110, Y 216 and F 230. The root mean square of all the frequencies at Γ, with the three acoustic ones as zero, is 200 cm⁻¹."]}, "run_times": {"this_calculation": ["Our DFT code, revPBE DFPT Γ-point phonons with their ground state (20 atoms, 24 k-points): 40 s on 16 vCPUs (Intel Xeon)."]}}